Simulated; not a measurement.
{"formula": "Nb3Si", "space_group": "P4_2/n", "property": "vacancy", "of": {"defect": "Nb vacancy", "site": ["Nb", "8g", 0.1042, 0.2335, 0.0239], "charge": 0}, "method": {"name": "r²SCAN supercell, relaxed in a fixed cell", "program": "dft", "known_error": "In 25 pure metals the vacancy's energy was 0.3 eV from the measured one on average and up to 1.1 eV off; no alloy or metallic compound was checked, and of magnetic compounds only two oxides, whose O vacancies were 0.3 and 0.9 eV too high."}, "notes": ["It is in a supercell of 64 atoms that repeats every 10.4 Å.", "An element's sites are numbered in the order in which the structure lists them."], "caution": "Some of these results are doubtful; see the notes after them.", "values": {"formation_energy_with_its_atom_put_in_its_element_eV": 3.24, "the_same_with_no_atom_moved_eV": 3.47, "element_as": "bcc Nb (space group Im-3m)", "change_of_net_moment_muB": 0.0}, "structure": {"origin_choice": 2, "cell": {"a": 10.227, "c": 5.206}, "sites": [["Nb", "8g", 0.0363, 0.5602, 0.2351], ["Nb", "8g", 0.1042, 0.2335, 0.0239], ["Nb", "8g", 0.153, 0.6652, 0.7157], ["Si", "8g", 0.0444, 0.2216, 0.5303]], "relaxed_in": "r²SCAN", "starting_structure": "a measured one from the Crystallography Open Database"}, "ground_state": {"method": "r²SCAN", "program": "dft", "energy_above_hull_meV_per_atom": 11, "magnetic_order": "none"}, "notes_on_the_results": {"notes": ["Of the sites that DFT relaxed, the cheapest is Nb2.", "Relaxing moves the nearest atoms: 4 Si by between 0.14 Å inwards and 0.02 Å outwards; 3 Nb by 0.04 Å inwards on average.", "A learned potential (PET-OMat) gave DFT its first guesses, and found no other low minimum by pushing the atoms around this vacancy. Also relaxed: Nb1, 0.14 eV higher (its largest move is Si's 0.13 Å); Nb3 from its first guess, 0.39 eV higher (its largest move is Nb's 0.29 Å); Nb3 from a pushed guess, 0.44 eV higher (its largest move is Nb's 1.32 Å and its shortest new contact is Nb–Si at 3.06 Å). Part of that comparison is only on the relaxation's coarser k-points.", "The crystal lies above a mixture that has elemental Nb, so Nb's chemical potential in it may be above the element's, which would raise the energy by as much."]}, "run_times": {"this_property": ["The learned potential PET-OMat, relaxations of a supercell with a vacancy (63 atoms, 3 defect positions): 29 s on 16 vCPUs (AMD EPYC).", "r²SCAN relaxation in a fixed cell, 5 runs (3×3×3 k-mesh): from 99 s (64 atoms, 4 steps) to 2.0 min (63 atoms, 5 steps) on 16 vCPUs (AMD EPYC), summing to 8.8 min.", "r²SCAN single point, 15 runs: from 10 s (32 atoms, 54 k-points) to 4.8 min (63 atoms, 160 k-points) on 16 vCPUs (AMD EPYC), summing to 40 min.", "Together these used 13 vCPU-hours.", "Its runs, timed or not, include those on the perfect crystal, but not any shared ones behind its element's energy."]}}